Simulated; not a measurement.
{"molecule": "MoO2Br", "what": "The cross section and rate for the ionisation of bromodioxomolybdenum by electrons, with its polarisability, in the gas", "formula": "BrMoO2", "about": "Each species is calculated as one molecule in vacuum, in its lowest form found. Molecules are chosen to fill series, and some have never been made.", "series": ["The ions of MO2Br, in the gas", "The ions of MoO2X, in the gas", "The ions of MoOₙBr, in the gas", "The ions of MoO2Brₙ, in the gas"], "method": {"structure": "The lowest form found of the neutral, a doublet, from starts that the learned potential OrbMol-v2 proposed. It was relaxed in ωB97X-D3(BJ), in PySCF.", "cross_section": "The binary-encounter-Bethe (BEB) model of Kim and Rudd (Phys. Rev. A 50, 3954), a formula with no fitted constant, on the binding and kinetic energies of Hartree–Fock orbitals from PySCF 2.15.1. Those are in def2-TZVP. The level with the largest share (61%) of the orbital that ωB97X-D3(BJ)'s ion lacks is moved to ωB97M-V's vertical ionisation energy, as is any that lies above that, and the others keep Hartree–Fock's energies, which are often too deep. The rates depend strongly on those levels, so they're rougher than the peak. It's the total over all the ions that a collision gives, but leaves out excitation followed by autoionisation. Orbitals of like energies are listed together. Atoms beyond Ne have that basis uncontracted, and SBKJC core potentials, after Huo and Kim (Chem. Phys. Lett. 319, 576). Ionisation from those cores is left out.", "on_G₀W₀'s_levels": "The same sum, on ωB97X-D3(BJ)'s orbitals in that basis, with their binding energies from PySCF's G₀W₀ (density-fitted, by analytic continuation), and with no level moved. Each estimates a band of the photoelectron spectrum, without spin–orbit coupling, though beyond about 20 eV a real band often breaks up into satellites. Levels that DFT puts deeper than 40 eV only keep DFT's energies, and are marked so. A level's make-up is Löwdin's, in the free atoms' orbitals. Each spin has levels of its own, which only roughly stand for the ion's multiplets.", "dipole_and_polarisability": "ωB97M-V without its VV10 term, in PySCF, with all electrons in x2c-TZVPPall and diffuse functions. The polarisability is the electronic part alone, from the dipole in small static fields."}, "checks_against_measurements": ["On 1 measured peak cross section of a transition metal's compound, BEB on Hartree–Fock's levels is off by 0.30 Å² (2.0%), but that is too few to judge. BEB on G₀W₀'s levels is off by 9.7%.", "The rates, and the cross sections away from the peak, aren't checked.", "On 23 measured first photoelectron bands of transition metals' compounds (mostly closed shells), G₀W₀ is off by a mean of 0.25 eV (2.6%) and at most 0.7 eV, which passes the limit of 5% that was set beforehand. Their deeper levels aren't checked.", "On 16 measured polarisabilities (of hydrides, halides, three metallocenes and OsO4), ωB97M-V is off by a mean of 0.31 Å³ (3.6%), which passes the limit of 6% that was set beforehand, as do its trends. It had no case like this one, so this counts as unchecked."], "vertical_ionisation_energy_eV": {"ωB97M-V": 9.6, "PBE0-D3(BJ)": 9.52, "r²SCAN-D4": 9.35, "B2GP-PLYP-D3(BJ)": 9.1, "CCSD(T)": 9.35}, "Hartree–Fock_orbitals_[binding_eV,kinetic_eV,electrons]": [[10.9, 37.4, 1, "moved to the ionisation energy"], [12.0, 19.9, 2], [12.0, 38.4, 1], [12.1, 18.3, 1], [12.6, 31.1, 1], [13.3, 25.2, 1], [13.3, 59.8, 1], [14.1, 37.1, 1], [14.7, 51.6, 1], [15.0, 66.9, 1], [15.9, 63.4, 1], [16.1, 56.3, 1], [17.2, 62.4, 3], [17.3, 55.1, 1], [17.8, 61.0, 2], [28.2, 14.4, 2], [33.3, 81.4, 2], [35.9, 85.7, 2], [51.0, 51.7, 1], [52.8, 50.0, 1], [54.1, 49.5, 1], [56.1, 49.6, 3], [84.0, 33.0, 1], [86.8, 32.7, 1], [561.3, 794.6, 4]], "BEB_cross_section_Å²": {"10 eV": 0.0254, "12 eV": 0.167, "15 eV": 1.18, "20 eV": 3.34, "30 eV": 6.45, "50 eV": 9.07, "70 eV": 9.78, "100 eV": 9.73, "200 eV": 8.02, "500 eV": 4.87, "1000 eV": 3.0}, "its_peak": {"eV": 81, "Å²": 9.85}, "BEB_rate_coefficient_for_Maxwellian_electrons_m³_per_s": {"kT = 2 eV": {"value": 1.8e-16, "with_the_methods'_highest_and_lowest_ionisation_energies": [1.8e-16, 2e-16]}, "kT = 3 eV": {"value": 1.6e-15, "with_the_methods'_highest_and_lowest_ionisation_energies": [1.6e-15, 1.8e-15]}, "kT = 5 eV": {"value": 1.2e-14, "with_the_methods'_highest_and_lowest_ionisation_energies": [1.2e-14, 1.2e-14]}, "kT = 10 eV": {"value": 6.4e-14, "with_the_methods'_highest_and_lowest_ionisation_energies": [6.4e-14, 6.5e-14]}}, "on_G₀W₀'s_levels": {"G₀W₀_levels_[binding_eV,kinetic_eV,electrons,make-up]": [[9.6, 47.1, 1, "50% Mo 4d, 26% O 2p"], [11.6, 25.1, 4, "84% Br 4p"], [12.0, 64.3, 2, "92% O 2p"], [12.3, 37.1, 1, "55% Br 4p, 38% O 2p"], [12.5, 33.4, 1, "62% Br 4p, 30% O 2p"], [13.4, 56.9, 2, "62% O 2p, 26% Mo 4d"], [13.7, 45.8, 1, "47% O 2p, 26% Br 4p"], [14.1, 53.0, 2, "53% O 2p, 34% Mo 4d"], [14.3, 54.7, 1, "60% O 2p, 38% Mo 4d"], [14.8, 61.4, 2, "58% O 2p, 29% Mo 4d"], [15.1, 54.4, 2, "58% O 2p, 34% Mo 4d"], [24.5, 14.8, 2, "92% Br 4s"], [28.7, 84.5, 4, "82% O 2s"], [48.1, 50.5, 2, "97% Mo 4p", "DFT's"], [49.1, 49.8, 4, "94% Mo 4p", "DFT's"], [75.7, 33.1, 2, "96% Mo 4s", "DFT's"], [524.3, 793.9, 4, "100% O 1s", "DFT's"]], "BEB_cross_section_Å²": {"10 eV": 0.0199, "12 eV": 0.22, "15 eV": 1.55, "20 eV": 4.22, "30 eV": 7.68, "50 eV": 10.6, "70 eV": 11.3, "100 eV": 11.2, "200 eV": 9.16, "500 eV": 5.53, "1000 eV": 3.39}, "its_peak": {"eV": 80, "Å²": 11.4}, "BEB_rate_coefficient_for_Maxwellian_electrons_m³_per_s": {"kT = 2 eV": 2.2e-16, "kT = 3 eV": 2.1e-15, "kT = 5 eV": 1.4e-14, "kT = 10 eV": 7.7e-14}, "agreement": "Its first level, at 9.63 eV, is within 1% of ωB97M-V's vertical ionisation energy. Its peak is 16% above that on Hartree–Fock's levels, and its rate at kT = 3 eV is 27% above theirs."}, "in_ωB97M-V": {"dipole_moment_D": 1.99, "mean_polarisability_Å³": 9.72}, "atoms_in_ωB97X-D3(BJ)_Å": "Mo 0.000 0.000 0.000; O 0.433 -1.047 -1.226; O -0.253 1.549 -0.568; Br -1.384 -0.819 1.782", "run_times": ["ωB97X-D3(BJ) relaxations of a neutral species, with its vibrations, and its single points in four functionals and with spin–orbit coupling, and its ions at that structure, its Hartree–Fock orbitals and its dipole in small fields, in PySCF (4 atoms): 620 s on 4 vCPUs (Intel Xeon).", "ωB97X-D3(BJ) single points of a neutral and its cation, with the neutral's Hartree–Fock orbitals and G0W0 levels, in PySCF (4 atoms): 89 s on 4 vCPUs (Intel Xeon)."]}